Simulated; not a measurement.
{"material": "amorphous SiO₂/largely crystalline HfO₂ with an oxide layer of 75% Rb and 25% Ga", "family": "dipole layers between amorphous silica and largely crystalline hafnia", "design": {"dopant": "Ga", "codopant": "Rb", "share": 75}, "added_cations_1e14_per_cm2": {"Ga": 1.81, "Rb": 5.44}, "method": "Learned potentials made this structure. NEP89 quenched the two films, and PET-MAD relaxed them, and then, with every mass set to 25 u, melted the middle of the stack at 5000 K, held it at 3200 K for 4.5 ps, cooled it to 1400 K in 9 ps and then to 100 K, and relaxed it. r²SCAN at 500 eV (PAW, Γ point, dipole correction) then relaxed it for up to 12 steps, towards 0.12 eV/Å. Atoms tagged 0 stayed where the potentials put them, and those tagged 2 moved as one body. The undoped stacks' and crystalline oxides' values were calculated beforehand in the DFT code, with the same PAW files. A threshold shift is the vacuum step of a blank, which is the same stack with a layer of HfO₂, less this stack's.", "check_against_measurements": "This method missed its check: for six elements, differences between mean shifts were 0.32 V off, where 0.25 was allowed and predicting no change gives 0.44. That supports a large change's direction, and not its size. The other quantities are unchecked. No measured shift was compared for Ga. No measured shift was compared for Rb.", "limits": "There is no silicon channel, gate metal or fixed charge, and the layer was put at the interface by hand. The potentials have no explicit long-range electrostatics. PET-MAD's energies favour large dipoles more than r²SCAN's do, so it probably exaggerates differences between layers. The slab's free faces can set its gap. The melt's height is fixed by an assumed volume for each oxide, which the added thickness mostly repeats.", "note": "This is one small glass. Its step scatters from glass to glass by 0.6 to 1.2 V, depending on the layer, so only the mean of many is a prediction. A state's shares are as the DFT code divides it among the atoms, and another division would give other shares.", "zero_of_the_shifts": "The blank only adds HfO₂ to HfO₂, which should shift nothing, yet its vacuum step lies 0.26 ± 0.05 V from that of the stack with no layer, for an unknown cause. So the zero of these shifts is unsure by about that much, and those from the blank were mostly more negative than the measured ones.", "threshold_shift_of_all_cells_V": {"mean": -1.394, "standard_error": 0.114, "cells": 125, "mean_from_the_stack_with_no_layer": -1.127}, "r2SCAN": {"vacuum_step_hafnia_less_silica_eV": 1.733, "slab_gap_eV": 2.021, "highest_filled_state_shares": {"Si": 0.04, "O": 0.94, "Hf": 0.01, "Ga": 0.0, "Rb": 0.01}, "lowest_empty_state_shares": {"Si": 0.38, "O": 0.61, "Hf": 0.0, "Ga": 0.0, "Rb": 0.01}, "threshold_shift_V": -3.36, "largest_force_left_eV_per_angstrom": 0.084, "dopants": {"Ga": {"effective_coordination_number": 3.9, "oxygen_bond_angstrom": 1.851, "share_of_its_oxygens_on_Si": 0.62, "share_of_its_oxygens_on_Hf": 0.38}, "Rb": {"effective_coordination_number": 5.81, "oxygen_bond_angstrom": 2.879, "share_of_its_oxygens_on_Si": 0.74, "share_of_its_oxygens_on_Hf": 0.35}}, "Si_O_Si_bridges": 42, "oxygens_on_one_Si": 11, "O_O_bonds": 0}, "structure_from_the_learned_potentials": {"cell_angstrom": [10.5, 10.5, 29.0], "elements": "Si Si O O Si O O Si O Si Si Si O O O O Si Si O O O O Si O O O O O Si O Si O O O O O Si O Si O Si O O O O O O O O O Si O Si Si Si Si O Si O O O O O Si Si O O O O O O Si O O O O O O Hf O O O O O Hf O O Hf O Hf O O Hf O O O Hf Hf O Hf Hf O O Hf O O O O Hf Hf O Hf Hf Hf O O O O Hf O O O O O O O Hf O Hf Hf O O Hf O O O O Hf Hf Hf O Hf O O Ga O O Rb Ga O O Rb Rb O Rb Rb Rb O", "tags": "10011110111001011101001010100101101010011100011111101000111000010011101011221221211222222111112112122221121222212121111222111111212221212121112211111111111111", "positions_angstrom": [[9.098, 5.252, 11.458], [10.06, 7.42, 6.179], [2.42, 7.739, 7.317], [3.614, 8.137, 9.661], [9.552, 4.475, 15.721], [0.88, 3.29, 9.575], [6.438, 0.358, 10.748], [6.4, 3.985, 6.725], [8.206, 2.055, 9.52], [10.374, 7.543, 15.423], [9.286, 2.869, 13.055], [7.18, 6.887, 5.872], [9.618, 8.591, 7.231], [3.198, 6.786, 11.85], [2.889, 2.609, 8.241], [7.47, 9.545, 12.831], [0.951, 3.586, 11.241], [7.788, 3.666, 9.403], [6.654, 5.325, 5.783], [5.008, 4.622, 12.352], [2.307, 5.9, 5.522], [6.117, 7.909, 5.142], [5.312, 4.822, 10.807], [0.992, 3.598, 6.715], [4.075, 4.35, 9.86], [8.722, 7.001, 5.313], [5.77, 0.602, 13.253], [6.251, 1.048, 8.289], [8.091, 9.01, 7.595], [8.708, 6.721, 11.733], [3.432, 8.661, 8.167], [0.735, 9.516, 9.903], [0.935, 7.966, 16.664], [0.709, 1.144, 8.163], [8.918, 4.669, 9.916], [4.889, 4.062, 7.295], [6.072, 9.988, 12.05], [2.571, 5.163, 7.996], [4.986, 8.916, 5.767], [7.394, 0.208, 15.374], [1.348, 10.376, 8.822], [8.349, 1.547, 13.261], [0.806, 8.001, 5.275], [0.138, 6.085, 6.94], [6.625, 2.439, 6.144], [5.07, 8.776, 11.758], [8.399, 4.077, 12.412], [2.08, 10.405, 15.835], [10.263, 7.77, 20.17], [6.501, 3.853, 10.339], [1.999, 8.833, 15.561], [2.778, 10.134, 8.16], [7.35, 0.396, 13.819], [1.266, 2.675, 8.05], [3.678, 4.028, 8.362], [6.469, 0.862, 6.664], [9.022, 8.388, 15.496], [4.346, 7.505, 10.999], [0.23, 5.009, 11.574], [7.447, 4.266, 7.924], [7.717, 10.283, 6.608], [4.834, 8.659, 7.373], [3.55, 8.438, 5.08], [7.307, 0.681, 9.445], [1.484, 5.181, 6.77], [7.299, 7.582, 7.358], [2.35, 3.736, 12.017], [8.047, 9.752, 9.056], [9.871, 3.435, 14.43], [5.354, 0.035, 5.74], [8.073, 6.096, 18.179], [2.321, 7.546, 5.702], [2.401, 0.811, 20.337], [7.65, 4.373, 20.25], [3.622, 4.298, 23.869], [6.068, 7.792, 23.916], [8.056, 0.721, 20.286], [6.387, 6.04, 22.104], [7.504, 0.793, 22.384], [10.067, 5.989, 15.176], [3.667, 6.037, 21.908], [2.694, 7.705, 20.243], [4.877, 3.939, 19.321], [8.921, 9.54, 21.907], [7.505, 4.292, 22.39], [8.875, 7.793, 23.865], [3.621, 0.793, 23.859], [2.256, 7.79, 22.386], [6.063, 0.788, 23.909], [0.946, 3.901, 18.595], [3.387, 8.082, 15.495], [5.254, 4.678, 16.699], [1.261, 7.839, 18.789], [10.137, 0.6, 16.457], [8.869, 0.795, 23.861], [7.994, 9.34, 17.975], [4.137, 6.273, 16.248], [10.169, 6.04, 23.493], [2.398, 2.393, 18.023], [2.256, 4.292, 22.39], [4.921, 9.538, 23.488], [6.386, 2.543, 22.102], [1.141, 9.541, 22.106], [3.648, 2.401, 19.69], [0.186, 3.984, 16.752], [6.066, 4.288, 23.92], [0.461, 5.97, 18.598], [8.915, 2.546, 21.908], [4.918, 6.039, 23.496], [2.253, 0.792, 22.388], [3.666, 2.548, 21.909], [9.23, 5.998, 19.818], [7.508, 7.79, 22.39], [8.713, 2.577, 19.727], [1.137, 6.04, 22.099], [7.507, 2.731, 18.201], [5.246, 8.774, 19.003], [7.73, 7.824, 20.224], [6.664, 4.506, 18.107], [8.873, 4.298, 23.866], [3.669, 9.538, 21.903], [1.136, 2.541, 22.099], [4.793, 0.902, 19.273], [5.702, 6.194, 19.129], [2.428, 4.272, 20.145], [0.131, 9.696, 18.768], [1.124, 0.618, 17.744], [10.47, 2.03, 18.819], [10.168, 9.54, 23.495], [3.899, 5.775, 19.728], [0.818, 7.788, 23.916], [0.812, 0.792, 23.917], [4.918, 2.541, 23.495], [10.5, 2.458, 12.011], [0.816, 4.288, 23.916], [5.817, 7.378, 16.476], [3.625, 7.791, 23.858], [3.782, 9.744, 19.793], [10.167, 2.541, 23.493], [6.682, 7.719, 18.237], [3.047, 6.285, 17.966], [8.952, 9.431, 19.822], [6.392, 9.539, 22.096], [8.915, 6.043, 21.907], [8.755, 9.992, 16.426], [10.09, 4.152, 20.026], [5.491, 6.44, 10.519], [5.994, 3.312, 14.558], [3.284, 5.177, 12.828], [3.385, 5.29, 14.618], [0.943, 8.273, 14.367], [2.011, 2.69, 14.935], [4.902, 10.324, 16.552], [8.008, 4.472, 16.062], [10.032, 9.067, 12.221], [0.902, 6.826, 9.769], [7.204, 6.744, 14.091], [2.536, 9.523, 18.252]]}, "structure_after_r2SCAN": {"cell_angstrom": [10.5, 10.5, 29.0], "elements": "Si Si O O Si O O Si O Si Si Si O O O O Si Si O O O O Si O O O O O Si O Si O O O O O Si O Si O Si O O O O O O O O O Si O Si Si Si Si O Si O O O O O Si Si O O O O O O Si O O O O O O Hf O O O O O Hf O O Hf O Hf O O Hf O O O Hf Hf O Hf Hf O O Hf O O O O Hf Hf O Hf Hf Hf O O O O Hf O O O O O O O Hf O Hf Hf O O Hf O O O O Hf Hf Hf O Hf O O Ga O O Rb Ga O O Rb Rb O Rb Rb Rb O", "tags": "10011110111001011101001010100101101010011100011111101000111000010011101011221221211222222111112112122221121222212121111222111111212221212121112211111111111111", "positions_angstrom": [[9.11, 5.115, 11.539], [10.06, 7.42, 6.179], [2.42, 7.739, 7.317], [3.6, 8.079, 9.641], [9.636, 4.14, 15.478], [0.852, 3.303, 9.52], [6.365, 0.285, 10.718], [6.4, 3.985, 6.725], [8.172, 2.039, 9.532], [10.27, 7.205, 15.365], [9.339, 2.632, 12.989], [7.18, 6.887, 5.872], [9.618, 8.591, 7.231], [3.155, 6.656, 11.829], [2.889, 2.609, 8.241], [7.432, 9.415, 12.746], [0.927, 3.442, 11.21], [7.777, 3.658, 9.422], [6.654, 5.325, 5.783], [4.972, 4.54, 12.365], [2.307, 5.9, 5.522], [6.117, 7.909, 5.142], [5.292, 4.794, 10.836], [0.992, 3.598, 6.715], [4.073, 4.353, 9.848], [8.722, 7.001, 5.313], [5.763, 0.502, 13.245], [6.251, 1.048, 8.289], [8.091, 9.01, 7.595], [8.728, 6.583, 11.843], [3.432, 8.661, 8.167], [0.764, 9.529, 9.942], [0.639, 7.627, 16.735], [0.709, 1.144, 8.163], [8.906, 4.649, 9.942], [4.889, 4.062, 7.295], [6.029, 9.906, 12.035], [2.571, 5.163, 7.996], [4.986, 8.916, 5.767], [7.272, -0.157, 15.355], [1.36, 10.393, 8.854], [8.384, 1.335, 13.311], [0.806, 8.001, 5.275], [0.138, 6.085, 6.94], [6.625, 2.439, 6.144], [4.954, 8.748, 11.757], [8.437, 3.858, 12.391], [1.91, 10.101, 16.07], [9.773, 7.211, 20.262], [6.473, 3.838, 10.324], [1.819, 8.531, 15.79], [2.778, 10.134, 8.16], [7.328, 0.2, 13.832], [1.266, 2.675, 8.05], [3.678, 4.028, 8.362], [6.469, 0.862, 6.664], [8.835, 7.911, 15.389], [4.288, 7.439, 11.013], [0.238, 4.86, 11.611], [7.447, 4.266, 7.924], [7.717, 10.283, 6.608], [4.834, 8.659, 7.373], [3.55, 8.438, 5.08], [7.28, 0.664, 9.468], [1.484, 5.181, 6.77], [7.299, 7.582, 7.358], [2.358, 3.552, 11.915], [8.039, 9.747, 9.049], [10.201, 3.13, 14.232], [5.354, 0.035, 5.74], [7.477, 5.42, 18.296], [2.321, 7.546, 5.702], [1.866, 0.234, 20.394], [7.101, 3.765, 20.382], [3.091, 3.71, 23.966], [5.536, 7.204, 24.014], [7.578, 0.154, 20.334], [5.856, 5.452, 22.201], [6.973, 0.204, 22.481], [10.249, 5.644, 15.05], [3.135, 5.449, 22.005], [2.196, 7.135, 20.325], [4.336, 3.422, 19.622], [8.39, 8.952, 22.004], [6.974, 3.703, 22.487], [8.344, 7.204, 23.962], [3.09, 0.205, 23.956], [1.725, 7.201, 22.483], [5.532, 0.199, 24.006], [0.45, 3.421, 18.642], [3.168, 7.716, 15.781], [4.775, 4.107, 16.895], [0.769, 7.314, 18.868], [9.868, -0.013, 16.55], [8.338, 0.206, 23.958], [7.635, 8.705, 17.966], [3.784, 5.81, 16.389], [9.638, 5.452, 23.59], [1.947, 1.92, 18.151], [1.725, 3.703, 22.488], [4.39, 8.95, 23.585], [5.855, 1.954, 22.199], [0.61, 8.952, 22.203], [3.093, 1.853, 19.86], [0.036, 3.578, 16.691], [5.535, 3.699, 24.017], [-0.099, 5.476, 18.628], [8.384, 1.957, 22.005], [4.387, 5.45, 23.593], [1.722, 0.204, 22.486], [3.134, 1.96, 22.007], [8.706, 5.461, 19.901], [6.976, 7.202, 22.487], [8.224, 2.017, 19.786], [0.606, 5.451, 22.196], [7.03, 2.25, 18.235], [4.827, 8.341, 18.985], [7.247, 7.252, 20.283], [6.0, 3.919, 18.497], [8.342, 3.71, 23.963], [3.138, 8.95, 22.001], [0.605, 1.952, 22.196], [4.308, 0.406, 19.461], [5.09, 5.747, 19.275], [1.857, 3.734, 20.24], [-0.311, 9.194, 18.93], [0.749, 0.117, 17.926], [9.974, 1.557, 18.822], [9.637, 8.951, 23.592], [3.297, 5.27, 19.852], [0.286, 7.2, 24.013], [0.281, 0.204, 24.015], [4.387, 1.952, 23.592], [10.451, 2.245, 11.809], [0.285, 3.7, 24.013], [5.513, 6.778, 16.532], [3.094, 7.203, 23.955], [3.35, 9.195, 19.893], [9.636, 1.953, 23.59], [6.235, 7.155, 18.337], [2.528, 5.73, 18.037], [8.487, 8.872, 19.916], [5.861, 8.951, 22.193], [8.384, 5.454, 22.005], [8.474, 9.401, 16.466], [9.555, 3.629, 20.065], [5.479, 6.412, 10.562], [5.886, 3.063, 14.687], [3.207, 4.996, 12.815], [3.242, 5.007, 14.598], [0.868, 8.066, 14.462], [2.167, 2.337, 15.27], [4.813, 10.104, 16.803], [8.078, 4.146, 15.444], [10.082, 9.072, 12.374], [0.842, 6.801, 9.891], [6.962, 6.384, 14.119], [2.1, 8.967, 18.377]]}, "run_times": ["melt and quench of 2 cells with the learned potential PET-MAD, 64 runs (158 atoms): 2,617 to 5,335 s each on 4 vCPUs (AMD EPYC, Intel Xeon).", "r²SCAN relaxation, 125 runs (158 atoms): 124 to 1,173 s each on 16 vCPUs (AMD EPYC, Intel Xeon).", "HSE06 single point, 4 runs (158 atoms): 615 to 832 s each on 16 vCPUs (Intel Xeon)."]}